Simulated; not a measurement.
{"formula": "Ga2S3", "space_group": "Cc", "property": "the optical frequencies, with the atoms that move in each", "method": {"name": "lattice dynamics at Γ, starting from the crystal as relaxed in PBE", "program": "our DFT code", "run_in": "PBE", "as_run": ["Our DFT code calculated the vibrations at Γ by perturbation theory in PBE, for the relaxed crystal."], "in_general": "The harmonic frequencies at the zone centre of the primitive cell are calculated in the ground state's own method and magnetic order, for a metal or an insulator. They leave out the longitudinal shift, anharmonicity and the rest of the zone, so they can't show that a crystal is stable. Against 15 or more crystals' measurements, r²SCAN's and HSE06's highest frequency was typically 2 or 3% off, more if soft. Our DFT code gives the force constants, or VASP the forces on displaced atoms, from which our own scripts take them. The scripts impose the crystal's symmetry and the acoustic sum rule, and find the modes."}, "notes": ["Our DFT code calculated the vibrations at Γ by perturbation theory in PBE, for the relaxed crystal."], "structure": {"cell": {"a": 11.436, "b": 6.551, "c": 7.126, "beta": 121.09}, "sites": [["Ga", "4a", 0, 0.0647, 0], ["Ga", "4a", 0.1594, 0.4023, 0.4898], ["S", "4a", 0.0312, 0.411, 0.1062], ["S", "4a", 0.2006, 0.0919, 0.6371], ["S", "4a", 0.3628, 0.4141, 0.1166]], "relaxed_in": "PBE", "starting_structure": "a measured one from the Crystallography Open Database"}, "values": {"lowest_optical_vibration_at_Γ_in_cm⁻¹": 70, "highest_vibration_at_Γ_without_the_longitudinal_shift_in_cm⁻¹": 383}, "notes_on_the_results": {"notes": ["Optical vibrations at Γ in cm⁻¹, each with the element that has the largest share of its kinetic energy: 70 (52% Ga), 78 (63% Ga), 82 (66% S), 93 (65% Ga), 105 (59% S), 108 (78% Ga), 134 (53% Ga), 136 (52% Ga), 137 (68% Ga), 149 (61% Ga), 162 (50% S), 211 (86% S), 248 (61% Ga), 261 (51% S), 269 (53% S), 286 (72% S), 301 (80% S), 305 (86% S), 307 (79% S), 309 (81% S), 324 (96% S), 327 (94% S), 327 (88% S), 365 (68% S), 365 (63% S), 383 (79% S), 383 (79% S). In a polar crystal these are the transverse frequencies.", "Each element's frequency in cm⁻¹, if one of its atoms moved in every primitive cell, all in step, with the other atoms held, as a root mean square over sites and directions: Ga 197 and S 265. The root mean square of all the frequencies at Γ, with the three acoustic ones as zero, is 240 cm⁻¹."]}, "run_times": {"this_calculation": ["Our DFT code, PBE DFPT Γ-point phonons with their ground state (10 atoms, 4×4×4 k-mesh): 48 s on 16 vCPUs (AMD EPYC)."]}}